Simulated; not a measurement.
{"formula": "C26H24N2O6", "space_group": "P-1", "property": "effective masses", "method": {"name": "r²SCAN+rVV10 without spin–orbit coupling or phonons, as the bare bands' conductivity masses, averaged over each edge's carriers at 300 K", "program": "The DFT code and BoltzTraP2 26.3.1"}, "notes": ["A carrier's mass is the harmonic mean over directions.", "The distance to the next band is the least at one k-point, among the states within 0.1 eV of the edge.", "A density-of-states mass gives the effective density of states at 300 K, and can lie under the conductivity mass where a band isn't parabolic.", "Values are capped at 50 mₑ. A heavier mass is only rough, and the interpolation's noise can make it far too light.", "Coordinates of k are in the reciprocal axes of the conventional cell."], "caution": "The crystal's structure or ground state is in some doubt; see the notes after the results.", "structure": {"cell": {"a": 7.774, "b": 8.251, "c": 9.692, "alpha": 94, "beta": 110.21, "gamma": 113.14}, "sites": [["C", "2i", 0.0099, 0.2512, 0.4568], ["C", "2i", 0.0293, 0.3434, 0.9838], ["C", "2i", 0.079, 0.2659, 0.6149], ["C", "2i", 0.1122, 0.3887, 0.4], ["C", "2i", 0.1666, 0.6699, 0.0537], ["C", "2i", 0.1964, 0.5154, 0.0386], ["C", "2i", 0.2261, 0.9348, 0.7892], ["C", "2i", 0.2463, 0.4171, 0.7143], ["C", "2i", 0.2876, 0.5451, 0.5004], ["C", "2i", 0.3517, 0.5587, 0.6585], ["C", "2i", 0.3705, 0.1536, 0.2925], ["C", "2i", 0.402, 0.6877, 0.4492], ["C", "2i", 0.4271, 0.1655, 0.4473], ["H", "2i", -0.0024, 0.155, 0.6564], ["H", "2i", 0.0625, 0.3809, 0.2796], ["H", "2i", 0.1029, 0.9236, 0.8239], ["H", "2i", 0.1961, 0.2139, 0.0112], ["H", "2i", 0.2392, 0.0408, 0.2048], ["H", "2i", 0.2961, 0.8035, 0.0942], ["H", "2i", 0.2842, 0.8387, 0.831], ["H", "2i", 0.2989, 0.4302, 0.835], ["H", "2i", 0.3496, 0.5283, 0.0678], ["H", "2i", 0.3483, 0.0727, 0.8352], ["H", "2i", 0.3349, 0.0561, 0.4843], ["H", "2i", 0.354, 0.6786, 0.3288], ["O", "2i", 0.048, 0.1879, 0.9635], ["O", "2i", 0.1574, 0.9047, 0.6282], ["O", "2i", 0.4323, 0.2692, 0.0962], ["N", "2i", 0.4806, 0.286, 0.2417]], "relaxed_in": "r²SCAN+rVV10", "starting_structure": "a measured one from the Crystallography Open Database"}, "values": {"electron_mass_mₑ": 6.2, "electron_masses_by_direction_mₑ": {"at 10° from [110]": 3.3, "at 10° from [101]": 8.8, "at 19° from [1−1−1]": 14}, "electron_density_of_states_mass_mₑ": 5.1, "effective_density_of_conduction_states_at_300_K_per_cm3": 2.9e+20, "conduction_bottom_at": "zone-boundary point k = (0.5, 0, −0.5)", "distance_to_the_next_conduction_band_eV": 0.23, "hole_mass_mₑ": "over 50", "hole_masses_by_direction_mₑ": {"at 3° from b": 25, "at 8° from c": "over 50", "at 8° from the normal to the bc plane": "over 50"}, "hole_density_of_states_mass_mₑ": 16, "effective_density_of_valence_states_at_300_K_per_cm3": 1.6e+21, "valence_top_at": "near k = (−0.23, 0.49, 0.39)", "distance_to_the_next_valence_band_eV": 0.55}, "ground_state": {"method": "r²SCAN+rVV10", "program": "dft", "energy_above_hull_meV_per_atom": 260, "magnetic_order": "none"}, "notes_on_the_results": {"notes": ["Holes, whose edge lies at a point near k = (−0.23, 0.49, 0.39): 24.6 mₑ at 3° from b, 90 at 8° from c and 370 at 8° from the normal to the bc plane, with a harmonic mean of 55. Their density-of-states mass, with all bands and valleys, is 16.1 mₑ. At the edge's own wavevector, the next band lies 0.66 eV lower. Among the states within 0.1 eV of the edge, that vertical distance falls to about 0.55 eV.", "The remaining notes are on the crystal's structure and ground state.", "Its volume ends 5% smaller than in the measured structure from which it began. The calculation leaves out thermal and zero-point expansion.", "In our tests on crystals of molecules, so narrow a gap in r²SCAN+rVV10 was typically 25 to 40% narrower than HSE06's, which may itself be too narrow."], "on_the_method": {"known_error": "We have no test on crystals of molecules or on bands as narrow as its electrons' and holes', whose masses depend strongly on the functional, and whose real carriers often hop as small polarons."}}, "run_times": {"this_property": ["r²SCAN+rVV10 single point with band energies, 5 runs (58 atoms, 3×3×3 k-mesh): from 5 s (bands at 1 k-point) to 49 s (bands at 302 k-points) on 16 vCPUs, summing to 2.1 min.", "BoltzTraP2, band interpolation and Boltzmann transport (58 atoms, 3 bands, 320 irreducible k-points): 3 s on 4 vCPUs (AMD EPYC).", "Together these used 35 vCPU-minutes."]}}